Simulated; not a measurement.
{"molecule": "Sn(SH)4", "what": "The cross section and rate for the ionisation of tetrakis(sulfanyl)tin by electrons, with its polarisability, in the gas", "formula": "H4S4Sn", "ligands": {"SH": "sulfanyl"}, "about": "Each species is calculated as one molecule in vacuum, in its lowest form found. Molecules are chosen to fill series, and some have never been made.", "series": ["The ions of M(SH)4, in the gas", "The ions of SnX4, in the gas", "The ions of SnH₄₋ₙ(SH)ₙ, in the gas", "The ions of Sn(SH)ₙ, in the gas"], "method": {"structure": "The lowest form found of the neutral, a singlet, from starts that the learned potential OrbMol-v2 proposed. It was relaxed in ωB97X-D3(BJ), in PySCF.", "cross_section": "The binary-encounter-Bethe (BEB) model of Kim and Rudd (Phys. Rev. A 50, 3954), a formula with no fitted constant, on the binding and kinetic energies of Hartree–Fock orbitals from PySCF 2.15.1. Those are in def2-TZVP. The level with the largest share (44%) of the orbital that ωB97X-D3(BJ)'s ion lacks is moved to ωB97M-V's vertical ionisation energy, as is any that lies above that, and the others keep Hartree–Fock's energies, which are often too deep. The rates depend strongly on those levels, so they're rougher than the peak. It's the total over all the ions that a collision gives, but leaves out excitation followed by autoionisation. Orbitals of like energies are listed together. Atoms beyond Ne have that basis uncontracted, and SBKJC core potentials, after Huo and Kim (Chem. Phys. Lett. 319, 576). Ionisation from those cores is left out.", "on_G₀W₀'s_levels": "The same sum, on ωB97X-D3(BJ)'s orbitals in that basis, with their binding energies from PySCF's G₀W₀ (density-fitted, by analytic continuation), and with no level moved. Each estimates a band of the photoelectron spectrum, without spin–orbit coupling, though beyond about 20 eV a real band often breaks up into satellites. Levels that DFT puts deeper than 40 eV only keep DFT's energies, and are marked so. A level's make-up is Löwdin's, in the free atoms' orbitals.", "dipole_and_polarisability": "ωB97M-V without its VV10 term, in PySCF, with all electrons in x2c-TZVPPall and diffuse functions. The polarisability is the electronic part alone, from the dipole in small static fields."}, "checks_against_measurements": ["On 13 measured peak cross sections of main-group molecules (etchants, CO2 and halides of Si, Ga, Ge and Sn), BEB on Hartree–Fock's levels is off by a mean of 1.54 Å² (20.6%), and it misses the limits that were set beforehand (20% in values, 50% in their differences, and 85% of those with the right sign). Its mean signed error is -9.8%, and its largest is 3.71 Å². Its differences between related molecules are 38% off, and 10 of the 11 that are clearly not zero have the right sign. On those 13, BEB on G₀W₀'s levels is off by 22.7%, and misses the limits too. On 7 more (alcohols, oxides of nitrogen and C2H2), which are too few to judge, the two are off by 12.5% and 20.6%, or 16.1% and 19.5% with a rough value for SiMe4.", "The rates, and the cross sections away from the peak, aren't checked.", "On 240 measured photoelectron bands up to 20 eV, of 50 small closed-shell molecules with no metal (matched in order), G₀W₀ is off by a mean of 0.24 eV (1.6%) and at most 1.0 eV, which passes the limit of 3% that was set beforehand. On 58 measured first bands of closed shells, many with heavy atoms, G₀W₀ is off by a mean of 0.15 eV (1.3%) and at most 0.5 eV, which passes the limit of 3% that was set beforehand. Radicals' aren't checked.", "On 16 measured polarisabilities (of hydrides, halides, three metallocenes and OsO4), ωB97M-V is off by a mean of 0.31 Å³ (3.6%), which passes the limit of 6% that was set beforehand, as do its trends. It had no case like this one, so this counts as unchecked."], "vertical_ionisation_energy_eV": {"ωB97M-V": 9.78, "PBE0-D3(BJ)": 9.24, "r²SCAN-D4": 8.93, "B2GP-PLYP-D3(BJ)": 9.7, "CCSD(T)": 9.78}, "Hartree–Fock_orbitals_[binding_eV,kinetic_eV,electrons]": [[10.4, 18.9, 2, "moved to the ionisation energy"], [10.5, 18.6, 4], [10.9, 17.4, 2], [11.8, 17.9, 2], [12.6, 16.0, 4], [14.5, 17.1, 2], [14.8, 19.0, 4], [16.0, 16.6, 2], [17.6, 14.2, 2], [26.2, 11.9, 6], [27.2, 9.8, 2]], "BEB_cross_section_Å²": {"10 eV": 0.0402, "12 eV": 1.06, "15 eV": 3.82, "20 eV": 8.7, "30 eV": 14.6, "50 eV": 18.5, "70 eV": 18.7, "100 eV": 17.5, "200 eV": 13.0, "500 eV": 7.21, "1000 eV": 4.27}, "its_peak": {"eV": 62, "Å²": 18.8}, "BEB_rate_coefficient_for_Maxwellian_electrons_m³_per_s": {"kT = 2 eV": {"value": 6e-16, "with_the_methods'_highest_and_lowest_ionisation_energies": [6e-16, 7.4e-16]}, "kT = 3 eV": {"value": 4.9e-15, "with_the_methods'_highest_and_lowest_ionisation_energies": [4.9e-15, 5.5e-15]}, "kT = 5 eV": {"value": 3.1e-14, "with_the_methods'_highest_and_lowest_ionisation_energies": [3.1e-14, 3.3e-14]}, "kT = 10 eV": {"value": 1.5e-13, "with_the_methods'_highest_and_lowest_ionisation_energies": [1.5e-13, 1.6e-13]}}, "on_G₀W₀'s_levels": {"G₀W₀_levels_[binding_eV,kinetic_eV,electrons,make-up]": [[10.0, 18.9, 6, "99% S 3p"], [10.4, 17.5, 2, "99% S 3p"], [11.3, 18.2, 2, "87% S 3p"], [11.9, 16.1, 4, "75% S 3p"], [13.7, 17.3, 2, "65% S 3p"], [14.0, 19.1, 4, "59% S 3p, 26% H 1s"], [15.0, 16.5, 2, "55% S 3p, 25% H 1s"], [16.4, 14.0, 2, "47% S 3p, 32% Sn 5s"], [22.5, 12.0, 6, "71% S 3s"], [23.4, 9.7, 2, "64% S 3s"]], "BEB_cross_section_Å²": {"10 eV": 0.0227, "12 eV": 1.45, "15 eV": 4.74, "20 eV": 10.1, "30 eV": 16.6, "50 eV": 20.6, "70 eV": 20.6, "100 eV": 19.1, "200 eV": 14.1, "500 eV": 7.77, "1000 eV": 4.59}, "its_peak": {"eV": 59, "Å²": 20.9}, "BEB_rate_coefficient_for_Maxwellian_electrons_m³_per_s": {"kT = 2 eV": 7.7e-16, "kT = 3 eV": 6e-15, "kT = 5 eV": 3.6e-14, "kT = 10 eV": 1.7e-13}, "agreement": "Its first level, at 9.87 eV, is 1% above ωB97M-V's vertical ionisation energy. Its peak is 11% above that on Hartree–Fock's levels, and its rate at kT = 3 eV is 23% above theirs."}, "in_ωB97M-V": {"dipole_moment_D": 0.01, "mean_polarisability_Å³": 19.2}, "atoms_in_ωB97X-D3(BJ)_Å": "Sn 0.000 0.000 0.000; S 0.796 -1.821 -1.290; H -0.402 -2.022 -1.857; S 1.680 0.267 1.649; H 1.245 1.490 1.982; S -2.139 -0.403 0.934; H -1.650 -1.255 1.846; S -0.339 1.956 -1.293; H 0.815 1.790 -1.956", "run_times": ["ωB97X-D3(BJ) relaxations of a neutral species, with its vibrations, and its single points in four functionals and with spin–orbit coupling, and its ions at that structure, its Hartree–Fock orbitals and its dipole in small fields, in PySCF (9 atoms): 578 s on 8 vCPUs (AMD EPYC).", "ωB97X-D3(BJ) single points of a neutral and its cation, with the neutral's Hartree–Fock orbitals and G0W0 levels, in PySCF (9 atoms): 131 s on 4 vCPUs (AMD EPYC)."]}